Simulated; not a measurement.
{"formula": "ZnV3O8", "space_group": "Iba2", "property": "pair of antisites", "of": {"defect": "V and Zn on each other's sites", "charge": 0}, "method": {"name": "r²SCAN+U (U = 1 eV on V) supercell, relaxed in a fixed cell", "program": "dft", "known_error": "It wasn't checked against measurement; in seven tests a larger cell changed it by up to 0.34 eV, and may change it by more where the two atoms aren't neighbours or leave their sites."}, "notes": ["Those differ slightly, which adds to the error of any difference between the runs, and can by itself fail a check.", "Two nearby atoms of unlike elements, from among V and Zn, were exchanged in a ferromagnetic supercell of 96 atoms that repeats every 9.6 Å, and all atoms were relaxed in the fixed cell.", "Only the neutral defect was calculated, though in a crystal with a gap a charged one may cost less.", "An element's sites are numbered in the order in which the structure lists them.", "The remaining notes are on the crystal's structure and ground state.", "r²SCAN+U can choose the wrong magnetic order, or give one to a crystal that really has none.", "A U can give moments to a compound with one d electron that really has none, as it does the metal SrVO₃, and VO₂, whose ions really pair."], "caution": "Some of these results are doubtful; see the notes after them.", "values": {"energy_to_exchange_two_nearby_atoms_eV": 0.14}, "structure": {"cell": {"a": 9.831, "b": 14.295, "c": 8.417}, "sites": [["Zn", "8c", 0.1723, 0.1561, 0], ["V", "8c", 0.0561, 0.298, 0.6943], ["V", "8c", 0.1591, 0.1505, 0.3836], ["V", "8c", 0.1677, 0.4777, 0.1891], ["O", "8c", 0.0105, 0.1103, 0.4357], ["O", "8c", 0.018, 0.4203, 0.6838], ["O", "8c", 0.0876, 0.2334, 0.2044], ["O", "8c", 0.1449, 0.2624, 0.5316], ["O", "8c", 0.1509, 0.2732, 0.8566], ["O", "8c", 0.2277, 0.4229, 0.0293], ["O", "8c", 0.2247, 0.0814, 0.1997], ["O", "8c", 0.2173, 0.4199, 0.3454]], "relaxed_in": "r²SCAN+U (U = 1 eV on V)", "starting_structure": "a measured one from the Crystallography Open Database"}, "ground_state": {"method": "r²SCAN+U", "program": "dft", "energy_above_hull_meV_per_atom": 0, "magnetic_order": "ferromagnetic", "kind_of_order_is_decided_in_this_method": false}, "notes_on_the_results": {"notes": ["The cheapest pair is V2–Zn (3.40 Å), whose exchange takes 0.14 eV.", "The mean distance to the atoms that were nearest to each site goes from 1.63 to 2.02 Å with Zn on V2's site (1 O) and from 2.08 to 1.97 Å with V on Zn's site (6 O, which end at 1.62 to 2.19 Å).", "The exchanged atoms' moments: V +0.7 μB, against +0.7 on its own site. Each is counted in a sphere whose size follows the atom's shortest bond, so part of a change can come from that. The crystal's gap in r²SCAN+U is 1.59 eV, and the swap leaves no level deep in it, and no free electrons or holes.", "With a U, electrons can settle in several states. Those beside the swap weren't fully searched, and no start moved an electron between atoms, so a lower state may have been missed.", "A learned potential (PET-OMat) finds the crystal itself ready to distort, which may be its own error, so DFT started from the undistorted crystal. Other minima weren't looked for, and one may be lower. Also relaxed: V3–Zn (3.60 Å), 0.61 eV higher; V1–Zn (3.47 Å), 1.28 eV higher; V1–Zn (3.44 Å), 1.52 eV higher; V1–Zn (3.20 Å), 1.62 eV higher; V3–Zn (3.39 Å), 1.92 eV higher; V2–Zn (3.23 Å), 2.23 eV higher; V2–Zn (3.37 Å), 2.35 eV higher.", "The remaining notes are on the crystal's structure and ground state.", "The magnetic order is undecided, since the lowest states are too close to rank with confidence.", "The gap depends on the order: in r²SCAN+U and on the same k-points, another state, with opposed spins and no net moment, has a gap that is 0.06 eV wider."]}, "run_times": {"this_property": ["The learned potential PET-OMat, relaxations of a supercell with an antisite pair (96 atoms, 8 defect positions): 3.1 min on 16 vCPUs (AMD EPYC).", "r²SCAN+U relaxation in a fixed cell, 9 runs (96 atoms, 9 k-points, spin-polarised): from 3.0 min (6 steps) to 25 min (10 steps) on 16 vCPUs, summing to 69 min.", "r²SCAN+U single point, 11 runs (spin-polarised): from 37 s (48 atoms, 18 k-points) to 3.6 min (96 atoms, 9 k-points) on 16 vCPUs, summing to 23 min.", "r²SCAN+U single point (96 atoms, 9 k-points, spin-polarised): 5.4 min on 16 vCPUs (AMD EPYC).", "Together these used 27 vCPU-hours.", "Its runs, timed or not, include those on the perfect crystal."]}}